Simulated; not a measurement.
{"formula": "K2ZnSnF6", "space_group": "R-3", "property": "effective masses", "method": {"name": "r²SCAN without spin–orbit coupling or phonons, as the bare bands' conductivity masses, averaged over each edge's carriers at 300 K", "program": "The DFT code and BoltzTraP2 26.3.1", "known_error": "In our tests against HSE06 with spin–orbit coupling, r²SCAN's mean masses were 8% off for the electrons of 12 semiconductors and 13% off for the holes of nine, which were mostly too light."}, "notes": ["A carrier's mass is the harmonic mean over directions.", "The distance to the next band is the least at one k-point, among the states within 0.1 eV of the edge.", "Spin–orbit coupling on its heavy atoms can change the masses markedly.", "Coordinates of k are in the reciprocal axes of the conventional cell.", "The remaining notes are on the crystal's structure and ground state.", "The gap of a halide in r²SCAN is typically 25 to 35% too narrow, by our tests."], "values": {"electron_mass_mₑ": 0.94, "electron_masses_by_direction_mₑ": {"in the ab plane": 0.79, "along c": 1.5}, "electron_density_of_states_mass_mₑ": 0.95, "effective_density_of_conduction_states_at_300_K_per_cm3": 2.3e+19, "conduction_bottom_at": "zone-boundary point k = (0, 0, 1.5)", "distance_to_the_next_conduction_band_eV": 1.76, "hole_mass_mₑ": 1.3, "hole_masses_by_direction_mₑ": {"in the ab plane": 1.3, "along c": 1.4}, "hole_density_of_states_mass_mₑ": 4.0, "effective_density_of_valence_states_at_300_K_per_cm3": 2e+20, "valence_top_at": "zone-boundary point k = (0, 0.5, 1)", "distance_to_the_next_valence_band_eV": 2.36}, "structure": {"cell": {"a": 6.179, "c": 14.51}, "sites": [["K", "6c", 0, 0, 0.2433], ["Zn", "3a", 0, 0, 0], ["Sn", "3b", 0, 0, 0.5], ["F", "18f", 0.0314, 0.4474, 0.747]], "relaxed_in": "r²SCAN", "starting_structure": "a calculated one from the Alexandria database"}, "ground_state": {"method": "r²SCAN", "program": "dft", "energy_above_hull_meV_per_atom": 99, "magnetic_order": "none"}, "run_times": {"this_property": ["r²SCAN single point with band energies (10 atoms, 4×4×4 k-mesh, bands at 60 k-points): 12 s on 4 vCPUs (Intel Xeon).", "r²SCAN single point with band energies, 4 runs (10 atoms, 4×4×4 k-mesh): from 4 s (bands at 287 k-points) to 15 s (bands at 320 k-points) on 16 vCPUs, summing to 41 s.", "BoltzTraP2, band interpolation and Boltzmann transport (10 atoms, 2 bands, 571 irreducible k-points): 6 s on 4 vCPUs (AMD EPYC).", "Together these used 12 vCPU-minutes."]}}